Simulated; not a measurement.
{"formula": "BaZn13", "space_group": "Fm-3c", "property": "surface energy and work function", "of": {"face": "(1 1 0)", "termination": "half a plane of BaZn, with Zn at 0.51 Å beneath it as cut"}, "method": {"name": "r²SCAN on a slab", "program": "dft", "known_error": "In our r²SCAN tests, work functions were 0.2 eV too low on average and up to 0.7 (37 faces of 16 crystals), and five elements' mean surface energies within 21% of measurement; compounds' are untested."}, "notes": ["The surface stress is rough: in our test on one face of a metal, it went from 0.8 to 1.9 N/m with the mesh and the thickness.", "The cut leaves half of one plane on each side, and a face that ends in a whole plane can have very different values.", "The cut breaks 38.1 Zn–Zn (2.57 to 2.91 Å) and 22.8 Ba–Zn (3.55 Å) bonds per nm², for the two new faces together.", "The slab is bare and stoichiometric. A learned potential (PET-OMat) chose its cut and starting positions, from which r²SCAN relaxed it. A reconstruction may have been missed, and no other thickness was tried."], "values": {"surface_energy_J_per_m2": 1.08, "work_function_eV": 3.47, "tensile_surface_stress_averaged_over_directions_N_per_m": 1.5, "outer_atoms_move_out_from_slab_middle_A": {"Ba": 0.03, "Zn": -0.01}}, "structure": {"cell": {"a": 12.192}, "sites": [["Ba", "8a", 0.25, 0.25, 0.25], ["Zn", "8b", 0, 0, 0], ["Zn", "96i", 0, 0.1194, 0.1786]], "relaxed_in": "r²SCAN", "starting_structure": "a calculated one from the Materials Project", "slab": {"atoms": 84, "thickness_A": 12.9, "surface_cell": {"a": 8.62, "b": 12.19, "gamma": 90.0}}}, "ground_state": {"method": "r²SCAN", "program": "dft", "energy_above_hull_meV_per_atom": 0, "magnetic_order": "none"}, "notes_on_the_results": {"notes": ["Another cut of this face gives 1.16 J/m²."]}, "run_times": {"this_property": ["The learned potential PET-OMat, first guess at the structure, which DFT may not use (28 atoms): 12 s on 4 vCPUs (AMD EPYC).", "The learned potential PET-OMat, screening and relaxations of candidate slabs, 5 runs: from 67 s (at most 112 atoms, 1 face) to 3.0 min (at most 112 atoms, 6 faces) on 16 vCPUs (AMD EPYC), summing to 10 min.", "r²SCAN relaxation in a fixed cell, 6 runs (cell with vacuum): from 45 s (56 atoms, 25 k-points, 4 steps) to 4.3 min (112 atoms, 15 k-points, 4 steps) on 16 vCPUs (AMD EPYC), summing to 11 min.", "r²SCAN single point, 10 runs: from 56 s (56 atoms, 49 k-points, cell with vacuum) to 4.7 min (56 atoms, 280 k-points) on 16 vCPUs (AMD EPYC), summing to 21 min.", "Together these used 11 vCPU-hours.", "These runs were for 6 cuts of its faces together."]}}